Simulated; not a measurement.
{"formula": "RbLiGeBr4", "space_group": "P2_1/m", "property": "band gap", "method": {"name": "HSE06, without phonons or spin–orbit coupling, but for the values that name the coupling", "program": "dft", "known_error": "In our tests on 31 oxides and halides of Zn, Cd, Ga, In, Ge, Sn or Sb, HSE06's gap was nearly always narrower than the measured one, by 0.55 eV on average."}, "notes": ["Coordinates of k are in the reciprocal axes of the conventional cell."], "values": {"band_gap_eV": 3.51, "gap_type": "direct", "valence_top_at": "zone-boundary point k = (0.5, 0, −0.5)", "conduction_bottom_at": "zone-boundary point k = (0.5, 0, −0.5)", "least_direct_gap_eV": 3.51, "band_gap_with_spin_orbit_eV": 3.48}, "structure": {"cell": {"a": 5.942, "b": 7.341, "c": 9.991, "beta": 100.7}, "sites": [["Rb", "2e", 0.2285, 0.25, 0.4186], ["Li", "2e", 0.068, 0.25, 0.805], ["Ge", "2e", 0.6573, 0.25, 0.0558], ["Br", "2e", 0.0895, 0.25, 0.0621], ["Br", "2e", 0.7834, 0.25, 0.5986], ["Br", "4f", 0.3423, 0.5075, 0.7688]], "relaxed_in": "r²SCAN+rVV10", "starting_structure": "a calculated one from the Alexandria database"}, "ground_state": {"method": "r²SCAN+rVV10", "program": "dft", "energy_above_hull_meV_per_atom": 50, "band_gap_eV": 2.99, "magnetic_order": "none"}, "notes_on_the_results": {"notes": ["The gap with spin–orbit coupling is HSE06's, less the 0.03 eV that the coupling takes from the gap in r²SCAN on this structure."]}, "run_times": {"this_property": ["HSE06 single point with band energies (14 atoms, 24 k-points, bands at 4 k-points): 21 s on 16 vCPUs (Intel Xeon).", "r²SCAN single point, 2 runs (14 atoms): 9 s (24 k-points) and 26 s (90 k-points) on 4 vCPUs (Intel Xeon).", "r²SCAN single point with band energies (14 atoms, 24 k-points, bands at 81 k-points): 9 s on 16 vCPUs (Intel Xeon).", "r²SCAN single point with band energies, 2 runs (14 atoms, 24 k-points): 8 s (bands at 16 k-points) and 10 s (bands at 11 k-points) on 4 vCPUs.", "r²SCAN+SOC single point with band energies (14 atoms, 24 k-points, with a search for the band edges over many further k-points): 35 s on 16 vCPUs (Intel Xeon).", "Together these used 21 vCPU-minutes.", "Of these, the runs added for a study of the band edges with spin–orbit coupling (methods run: r²SCAN, r²SCAN+SOC) used 15 vCPU-minutes.", "A calculation may also rest on runs that weren't added for it."]}}